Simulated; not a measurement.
{"formula": "C12H12F4O8Zn", "space_group": "P-1", "property": "electric field gradients and quadrupole couplings", "method": {"name": "r²SCAN+rVV10", "program": "dft", "known_error": "In our tests on 74 crystals, 83 quadrupole couplings of various elements lay typically 10% from the measured ones, and within 25% four times in five, though small ones can be far off."}, "notes": ["The gradients are for atoms at rest. Vzz is the tensor's principal value of largest size. A coupling is the size of eQVzz/h, for the isotope's tabulated quadrupole moment Q (Stone, IAEA, INDC(NDS)-0833, 2021). A site's number counts its element's sites in the structure's order.", "Our tests had no ²H. Where water or a CH₃, NH₃ or NH₄ group turns, a measured coupling is an average, and can be far smaller.", "The remaining notes are on the crystal's structure and ground state.", "The gap in r²SCAN+rVV10 is typically 20 to 30% too narrow, by our tests."], "caution": "Some of these results are doubtful; see the notes after them.", "structure": {"cell": {"a": 4.99, "b": 8.788, "c": 9.176, "alpha": 116.73, "beta": 97.67, "gamma": 93.47}, "sites": [["Zn", "1a", 0, 0, 0], ["H", "2i", 0.0239, 0.2919, 0.7872], ["H", "2i", 0.1002, 0.0764, 0.6997], ["H", "2i", 0.0939, 0.2974, 0.043], ["H", "2i", 0.3904, 0.7977, 0.1329], ["H", "2i", 0.3979, 0.9267, 0.3489], ["H", "2i", 0.4829, 0.0779, 0.1873], ["C", "2i", 0.0056, 0.1718, 0.7955], ["C", "2i", 0.1961, 0.6723, 0.7674], ["C", "2i", 0.2906, 0.8941, 0.2245], ["C", "2i", 0.3505, 0.583, 0.6289], ["C", "2i", 0.3704, 0.6362, 0.5087], ["C", "2i", 0.4835, 0.4443, 0.6169], ["O", "2i", 0.0459, 0.5819, 0.8042], ["O", "2i", 0.1554, 0.197, 0.9521], ["O", "2i", 0.2333, 0.8362, 0.8364], ["O", "2i", 0.2976, 0.0452, 0.2013], ["F", "2i", 0.2401, 0.7651, 0.5091], ["F", "2i", 0.4839, 0.3909, 0.7318]], "relaxed_in": "r²SCAN+rVV10", "starting_structure": "a measured one from the Crystallography Open Database"}, "values": {"sites": {"Zn": {"Vzz_1e21_V_per_m2": -2.52, "asymmetry": 0.31, "Vzz_axis": "at 34° to its shortest bond (to O)", "isotope": "67Zn", "quadrupole_coupling_size_MHz": 7.44, "highest_NQR_line_MHz": 2.19}, "H1": {"Vzz_1e21_V_per_m2": 2.61, "asymmetry": 0.07, "isotope": "2H", "quadrupole_coupling_size_MHz": 0.18, "highest_NQR_line_MHz": 0.138}, "H2": {"Vzz_1e21_V_per_m2": 2.71, "asymmetry": 0.08, "isotope": "2H", "quadrupole_coupling_size_MHz": 0.187, "highest_NQR_line_MHz": 0.144}, "H3": {"Vzz_1e21_V_per_m2": 2.51, "asymmetry": 0.16, "isotope": "2H", "quadrupole_coupling_size_MHz": 0.173, "highest_NQR_line_MHz": 0.137}, "H4": {"Vzz_1e21_V_per_m2": 2.61, "asymmetry": 0.06, "isotope": "2H", "quadrupole_coupling_size_MHz": 0.181, "highest_NQR_line_MHz": 0.138}, "H5": {"Vzz_1e21_V_per_m2": 2.71, "asymmetry": 0.06, "isotope": "2H", "quadrupole_coupling_size_MHz": 0.187, "highest_NQR_line_MHz": 0.143}, "H6": {"Vzz_1e21_V_per_m2": 2.82, "asymmetry": 0.15, "isotope": "2H", "quadrupole_coupling_size_MHz": 0.195, "highest_NQR_line_MHz": 0.154}, "C1": {"Vzz_1e21_V_per_m2": 4.38, "asymmetry": 0.26}, "C2": {"Vzz_1e21_V_per_m2": 3.25, "asymmetry": 0.25}, "C3": {"Vzz_1e21_V_per_m2": 4.31, "asymmetry": 0.13}, "C4": {"Vzz_1e21_V_per_m2": 1.24, "asymmetry": 0.15}, "C5": {"Vzz_1e21_V_per_m2": 4.09, "asymmetry": 0.67}, "C6": {"Vzz_1e21_V_per_m2": 3.92, "asymmetry": 0.71}, "O1": {"Vzz_1e21_V_per_m2": -12.7, "asymmetry": 0.43, "isotope": "17O", "quadrupole_coupling_size_MHz": 7.86, "highest_NQR_line_MHz": 2.28}, "O2": {"Vzz_1e21_V_per_m2": 14.1, "asymmetry": 0.88, "isotope": "17O", "quadrupole_coupling_size_MHz": 8.71, "highest_NQR_line_MHz": 2.35}, "O3": {"Vzz_1e21_V_per_m2": 10.7, "asymmetry": 0.89, "isotope": "17O", "quadrupole_coupling_size_MHz": 6.64, "highest_NQR_line_MHz": 1.79}, "O4": {"Vzz_1e21_V_per_m2": -14.9, "asymmetry": 0.93, "isotope": "17O", "quadrupole_coupling_size_MHz": 9.23, "highest_NQR_line_MHz": 2.47}, "F1": {"Vzz_1e21_V_per_m2": 28.5, "asymmetry": 0.16}, "F2": {"Vzz_1e21_V_per_m2": 28.6, "asymmetry": 0.17}}}, "ground_state": {"method": "r²SCAN+rVV10", "program": "dft", "energy_above_hull_meV_per_atom": 269, "magnetic_order": "none"}, "notes_on_the_results": {"notes": ["Where the asymmetry is near 1, Vzz's sign and axis say little.", "The remaining notes are on the crystal's structure and ground state.", "Its volume ends 6% smaller than in the measured structure from which it began. The calculation leaves out thermal and zero-point expansion."]}, "run_times": {"this_property": ["r²SCAN+rVV10 single point with electric field gradients (37 atoms, 112 k-points): 17 s on 16 vCPUs (AMD EPYC)."]}}